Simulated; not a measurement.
{"material": "amorphous SiO₂/largely crystalline HfO₂ with an oxide layer of Gd, at 3.6×10¹⁴ cations/cm²", "family": "thinner and thicker dipole layers between amorphous silica and largely crystalline hafnia", "design": {"dopant": "Gd", "codopant": null, "share": 50, "cations": 4}, "added_cations_1e14_per_cm2": {"Gd": 3.63}, "method": "Learned potentials made this structure. NEP89 quenched the two films, and PET-MAD relaxed them, and then, with every mass set to 25 u, melted the middle of the stack at 5000 K, held it at 3200 K for 4.5 ps, cooled it to 1400 K in 9 ps and then to 100 K, and relaxed it. r²SCAN in VASP at 420 eV (PAW, Γ point, dipole correction) then relaxed it for up to 12 steps, towards 0.12 eV/Å. Atoms tagged 0 stayed where the potentials put them, and those tagged 2 moved as one body. A threshold shift is the vacuum step of a blank, which is the same stack with a layer of HfO₂, less this stack's. The learned potential is poor for open 4f shells, so it melted Y in place of Gd, and only the DFT relaxation tells the two apart. There Gd is trivalent, with its 4f electrons held in the core, so their levels are left out of the gap. Our DFT code has no PAW file of Eu, Gd or Yb with 4f in the core, so VASP calculated these cells. The undoped ones are our DFT code's. The blank's layer has as many cations as this one. What HSE06 adds to the blank is taken from a blank with eight. No cell was tested for whether bonds still join the silica to the hafnia.", "check_against_measurements": "At this dose the method failed its check. With La, Al and Y, mean shifts from the blank were 0.165 V off, where predicting no shift gives 0.166, though the three came out in the measured order. From the stack with no layer, which wasn't the check's zero, they were 0.05 V off. The measured values were interpolated or scaled from other doses, and the other elements and quantities are unchecked at this one. Measured with Gd alone, in other stacks: about −0.35 V from a cap of unknown dose, though +0.11 V without the gate's silicon overlayer (Caraveo-Frescas et al., Applied Physics Letters, 2012).", "limits": "There is no silicon channel, gate metal or fixed charge, and the layer was put at the interface by hand. The potentials have no explicit long-range electrostatics. PET-MAD's energies favour large dipoles more than r²SCAN's do, so it probably exaggerates differences between layers. The slab's free faces can set its gap. The melt's height is fixed by an assumed volume for each oxide, which the added thickness mostly repeats.", "note": "This is one small glass. Its step scatters from glass to glass by 0.6 to 1.2 V, depending on the layer, so only the mean of many is a prediction. A state's shares are of its weight inside VASP's PAW spheres, and another division would give other shares.", "zero_of_the_shifts": "The blank only adds HfO₂ to HfO₂, which should shift nothing, yet its vacuum step lies 0.21 ± 0.05 V from that of the stack with no layer, for an unknown cause. So the zero of these shifts is unsure by about that much, and those from the blank were mostly more negative than the measured ones.", "threshold_shift_of_all_cells_V": {"mean": -0.266, "standard_error": 0.08, "cells": 127, "mean_from_the_stack_with_no_layer": -0.051}, "r2SCAN": {"vacuum_step_hafnia_less_silica_eV": -1.748, "slab_gap_eV": 3.934, "highest_filled_state_shares": {"O": 0.98, "Si": 0.01, "Hf": 0.0, "Gd": 0.0}, "lowest_empty_state_shares": {"O": 0.22, "Si": 0.02, "Hf": 0.49, "Gd": 0.27}, "threshold_shift_V": 0.368, "largest_force_left_eV_per_angstrom": 0.093, "dopants": {"Gd": {"effective_coordination_number": 5.04, "oxygen_bond_angstrom": 2.267, "share_of_its_oxygens_on_Si": 0.37, "share_of_its_oxygens_on_Hf": 0.79}}, "Si_O_Si_bridges": 44, "oxygens_on_one_Si": 9, "O_O_bonds": 0}, "structure_from_the_learned_potentials": {"cell_angstrom": [10.5, 10.5, 28.0], "elements": "O O Si O O O O O O O Si O O O Si Si O O Si Si O O Si Si O O Si O Si Si O Si Si Si Si Si O Si Si O Si O Si O O O O O Si O O O O O O Si O O O O O O O Si O O Si O O O O O Hf O O Hf O O O O O Hf Hf Hf O Hf O O O O Hf O O O Hf O O Hf Hf O O O O O O O Hf O O O Hf Hf Hf O O O O O O O O Hf O O O Hf Hf Hf O Hf O Hf O O Hf O O O O Hf Hf Hf O O Gd O O Gd O O Gd O Gd O", "tags": "0101110100101101000010010111110001110000000001010000111101111101111110002112122122111122222122111122112112122111211221212211211212222112112212211111111111", "positions_angstrom": [[8.918, 8.432, 8.445], [3.445, 1.236, 11.594], [9.775, 1.052, 7.211], [8.098, 10.267, 10.179], [9.021, 7.989, 10.94], [5.759, 0.171, 11.123], [4.837, 8.443, 8.043], [9.33, 6.326, 12.92], [6.283, 1.078, 8.659], [0.777, 1.049, 6.624], [6.344, 7.528, 13.748], [5.702, 6.305, 5.615], [0.303, 9.743, 10.136], [4.86, 6.733, 10.044], [7.134, 6.383, 6.487], [2.519, 6.615, 14.276], [3.78, 4.45, 5.36], [2.109, 9.531, 5.499], [1.842, 8.138, 6.34], [5.511, 2.351, 8.013], [7.711, 8.385, 13.282], [2.535, 3.349, 7.313], [4.111, 5.93, 6.01], [7.793, 3.853, 10.418], [6.579, 3.515, 7.79], [2.42, 6.067, 12.788], [0.677, 0.866, 9.948], [4.098, 4.762, 11.696], [9.12, 7.853, 12.528], [9.263, 9.171, 9.863], [4.159, 5.885, 7.634], [8.142, 3.76, 7.513], [2.794, 3.078, 8.883], [2.156, 1.624, 12.494], [2.37, 4.606, 11.758], [9.773, 4.76, 12.714], [8.94, 2.442, 6.912], [2.239, 0.499, 6.197], [9.228, 8.556, 6.854], [8.087, 7.658, 6.085], [5.133, 6.892, 8.478], [8.111, 5.044, 6.487], [3.501, 2.99, 6.049], [4.367, 2.756, 9.082], [4.866, 2.257, 6.539], [0.827, 1.366, 11.536], [2.849, 6.98, 5.692], [6.514, 4.834, 10.63], [3.508, 9.333, 8.372], [3.264, 0.193, 7.478], [6.653, 6.576, 8.029], [2.259, 8.384, 7.909], [5.821, 6.704, 12.459], [1.879, 5.501, 15.296], [2.25, 0.918, 13.972], [4.167, 10.316, 11.292], [0.204, 7.961, 6.397], [2.331, 4.116, 10.084], [7.321, 2.303, 10.619], [3.737, 7.272, 17.467], [3.156, 2.299, 16.808], [3.885, 9.343, 12.51], [8.663, 4.085, 9.023], [6.885, 0.818, 10.149], [3.537, 9.733, 9.913], [8.695, 4.106, 11.696], [5.29, 5.722, 11.243], [1.87, 1.706, 9.221], [0.673, 4.646, 11.93], [9.102, 10.183, 6.602], [2.8, 1.732, 5.266], [9.939, 0.973, 8.831], [10.417, 7.894, 22.307], [6.582, 7.268, 17.502], [8.568, 2.664, 18.483], [6.917, 2.646, 22.309], [0.159, 2.341, 16.969], [1.67, 3.939, 22.681], [3.417, 1.17, 20.92], [5.196, 5.014, 19.082], [10.415, 9.145, 20.723], [3.417, 2.644, 22.307], [7.185, 10.315, 14.79], [10.412, 3.689, 18.568], [1.793, 8.059, 14.728], [3.61, 3.496, 18.616], [8.667, 1.5, 22.734], [3.417, 6.421, 20.922], [6.918, 6.42, 20.921], [8.666, 9.189, 22.681], [8.667, 5.308, 21.209], [8.667, 10.33, 18.974], [10.418, 6.423, 20.918], [1.666, 1.498, 22.732], [1.716, 1.125, 17.467], [7.131, 10.03, 16.744], [5.082, 4.362, 15.059], [10.364, 9.011, 18.673], [3.417, 7.895, 22.308], [5.167, 1.498, 22.733], [1.749, 5.024, 19.044], [10.401, 5.272, 17.269], [10.416, 1.172, 20.921], [3.015, 10.034, 16.821], [5.326, 2.469, 18.567], [5.168, 6.748, 22.733], [6.815, 3.747, 18.681], [6.916, 9.144, 20.725], [10.416, 3.896, 20.727], [8.771, 7.79, 18.712], [8.521, 6.294, 17.354], [10.443, 8.959, 15.128], [6.918, 7.893, 22.308], [3.53, 4.815, 17.062], [9.338, 4.104, 14.133], [5.163, 3.939, 22.682], [8.664, 3.94, 22.683], [9.505, 7.612, 16.107], [6.917, 1.171, 20.921], [5.145, 9.715, 18.949], [8.669, 6.748, 22.734], [5.167, 0.058, 21.208], [8.601, 5.127, 19.089], [1.67, 10.27, 19.097], [3.417, 3.895, 20.723], [3.318, 8.953, 18.463], [6.978, 9.0, 18.498], [1.666, 0.059, 21.206], [0.156, 10.128, 16.965], [5.167, 5.309, 21.209], [5.166, 9.189, 22.682], [8.666, 0.06, 21.208], [6.917, 3.894, 20.725], [5.688, 8.92, 14.442], [5.169, 6.068, 16.362], [1.665, 9.189, 22.679], [1.732, 2.501, 18.959], [7.048, 1.75, 15.045], [3.417, 9.143, 20.724], [10.417, 2.644, 22.309], [1.882, 6.07, 17.354], [1.666, 5.309, 21.209], [1.666, 6.748, 22.733], [9.11, 10.469, 14.926], [7.238, 3.957, 14.691], [6.725, 6.463, 14.913], [1.396, 7.786, 18.313], [3.478, 9.523, 14.56], [10.232, 8.781, 13.185], [4.039, 6.963, 14.817], [8.841, 1.097, 17.015], [7.14, 4.723, 16.848], [3.132, 3.556, 15.065], [2.438, 3.233, 12.842]]}, "structure_after_r2SCAN": {"cell_angstrom": [10.5, 10.5, 28.0], "elements": "O O Si O O O O O O O Si O O O Si Si O O Si Si O O Si Si O O Si O Si Si O Si Si Si Si Si O Si Si O Si O Si O O O O O Si O O O O O O Si O O O O O O O Si O O Si O O O O O Hf O O Hf O O O O O Hf Hf Hf O Hf O O O O Hf O O O Hf O O Hf Hf O O O O O O O Hf O O O Hf Hf Hf O O O O O O O O Hf O O O Hf Hf Hf O Hf O Hf O O Hf O O O O Hf Hf Hf O O Gd O O Gd O O Gd O Gd O", "tags": "0101110100101101000010010111110001110000000001010000111101111101111110002112122122111122222122111122112112122111211221212211211212222112112212211111111111", "positions_angstrom": [[8.918, 8.432, 8.445], [3.53, 1.161, 11.583], [9.775, 1.052, 7.211], [8.148, 10.205, 10.204], [9.116, 7.868, 10.848], [5.808, 0.096, 11.066], [4.837, 8.443, 8.043], [9.367, 6.123, 12.811], [6.283, 1.078, 8.659], [0.777, 1.049, 6.624], [6.538, 7.335, 13.63], [5.702, 6.305, 5.615], [0.344, 9.71, 10.081], [4.865, 6.659, 10.03], [7.134, 6.383, 6.487], [2.829, 6.414, 14.107], [3.78, 4.45, 5.36], [2.109, 9.531, 5.499], [1.842, 8.138, 6.34], [5.511, 2.351, 8.013], [7.939, 8.226, 13.204], [2.535, 3.349, 7.313], [4.111, 5.93, 6.01], [7.846, 3.769, 10.423], [6.579, 3.515, 7.79], [2.472, 6.005, 12.609], [0.692, 0.836, 9.932], [4.196, 4.649, 11.681], [9.309, 7.651, 12.408], [9.312, 9.12, 9.851], [4.159, 5.885, 7.634], [8.142, 3.76, 7.513], [2.794, 3.078, 8.883], [2.224, 1.542, 12.455], [2.443, 4.546, 11.67], [9.919, 4.599, 12.654], [8.94, 2.442, 6.912], [2.239, 0.499, 6.197], [9.228, 8.556, 6.854], [8.087, 7.658, 6.085], [5.133, 6.892, 8.478], [8.111, 5.044, 6.487], [3.501, 2.99, 6.049], [4.367, 2.756, 9.082], [4.866, 2.257, 6.539], [0.875, 1.259, 11.542], [2.849, 6.98, 5.692], [6.571, 4.737, 10.579], [3.508, 9.333, 8.372], [3.264, 0.193, 7.478], [6.653, 6.576, 8.029], [2.259, 8.384, 7.909], [5.997, 6.622, 12.311], [2.236, 5.265, 15.109], [2.437, 0.865, 13.943], [4.229, 10.244, 11.237], [0.204, 7.961, 6.397], [2.4, 4.185, 10.007], [7.401, 2.213, 10.603], [4.162, 6.904, 17.241], [3.593, 1.919, 16.59], [3.998, 9.188, 12.384], [8.663, 4.085, 9.023], [6.932, 0.752, 10.109], [3.504, 9.732, 9.895], [8.678, 3.922, 11.8], [5.357, 5.626, 11.181], [1.869, 1.726, 9.247], [0.732, 4.536, 11.769], [9.102, 10.183, 6.602], [2.8, 1.732, 5.266], [9.939, 0.973, 8.831], [10.857, 7.424, 22.026], [7.0, 6.853, 17.314], [9.0, 2.297, 18.257], [7.357, 2.176, 22.028], [0.604, 1.994, 16.746], [2.11, 3.469, 22.4], [3.857, 0.701, 20.638], [5.622, 4.593, 18.813], [10.856, 8.675, 20.442], [3.857, 2.175, 22.026], [7.528, 9.996, 14.59], [10.845, 3.31, 18.311], [2.143, 7.851, 14.614], [4.059, 3.084, 18.344], [9.107, 1.03, 22.452], [3.857, 5.952, 20.64], [7.358, 5.951, 20.64], [9.106, 8.719, 22.4], [9.108, 4.839, 20.927], [9.115, 9.911, 18.726], [10.858, 5.953, 20.636], [2.106, 1.028, 22.45], [2.14, 0.765, 17.257], [7.553, 9.626, 16.524], [5.422, 4.065, 14.836], [10.785, 8.613, 18.405], [3.857, 7.425, 22.027], [5.607, 1.029, 22.452], [2.16, 4.606, 18.804], [10.83, 4.91, 17.051], [10.857, 0.702, 20.64], [3.468, 9.72, 16.691], [5.783, 2.087, 18.238], [5.608, 6.279, 22.452], [7.252, 3.368, 18.391], [7.356, 8.674, 20.444], [10.856, 3.426, 20.446], [9.218, 7.378, 18.442], [8.945, 5.894, 17.092], [10.768, 8.64, 14.921], [7.358, 7.424, 22.027], [3.898, 4.448, 16.842], [9.696, 3.936, 14.105], [5.603, 3.47, 22.401], [9.104, 3.471, 22.402], [9.884, 7.256, 15.877], [7.357, 0.702, 20.64], [5.59, 9.296, 18.717], [9.11, 6.278, 22.452], [5.607, -0.412, 20.927], [9.018, 4.727, 18.82], [2.079, 9.862, 18.853], [3.857, 3.425, 20.442], [3.748, 8.564, 18.25], [7.418, 8.578, 18.248], [2.106, -0.411, 20.925], [0.591, 9.766, 16.713], [5.607, 4.839, 20.928], [5.606, 8.719, 22.4], [9.106, -0.41, 20.927], [7.357, 3.424, 20.444], [5.92, 8.733, 14.315], [5.556, 5.718, 16.155], [2.105, 8.719, 22.398], [2.177, 2.094, 18.737], [7.399, 1.422, 14.824], [3.857, 8.673, 20.443], [10.857, 2.175, 22.028], [2.286, 5.708, 17.155], [2.106, 4.839, 20.928], [2.106, 6.279, 22.452], [9.456, 10.146, 14.695], [7.534, 3.586, 14.339], [6.995, 6.243, 14.729], [1.836, 7.411, 18.089], [3.767, 9.37, 14.461], [10.554, 8.445, 12.99], [4.379, 6.666, 14.582], [9.249, 0.738, 16.772], [7.537, 4.363, 16.565], [3.438, 3.248, 14.865], [2.484, 3.157, 12.727]]}, "run_times": ["melt and quench of 2 cells with the learned potential PET-MAD, 64 runs (154 atoms): 1,945 to 4,539 s each on 4 vCPUs (AMD EPYC, Intel Xeon).", "r²SCAN relaxation in VASP, 128 runs (154 atoms): 628 to 22,147 s each on 16 vCPUs (AMD EPYC, Intel Xeon).", "HSE06 single point in VASP, 4 runs (154 atoms): 990 to 1,889 s each on 16 vCPUs (AMD EPYC)."]}